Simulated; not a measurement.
{"formula": "B2TeO5", "space_group": "C2/c", "property": "refractive index and optical absorption", "method": {"name": "r²SCAN+rVV10 by independent particles, moved to HSE06's gap, without excitons, local fields, phonons or spin–orbit coupling", "program": "dft", "known_error": "In our tests on 54 crystals with direct gaps over 1.2 eV, it missed the refractive index measured below the gap by 3% on average, while Abbe numbers were about a quarter too high, and absorption near the edge was often only half the measured."}, "notes": ["Local fields would lower the index and the absorption most for light polarised perpendicular to its layers. In our tests on four layered semiconductors, that index less the one within the layers was 0.2 to 0.6 too high, so a large birefringence may be half the real one, and a small one many times too small or of the wrong sign. If p, d or f levels of Te form a band edge, spin–orbit coupling mixes them, which can brighten a weak or forbidden transition, though not one that parity forbids.", "Coordinates of k are in the reciprocal axes of the conventional cell.", "The remaining notes are on the crystal's structure and ground state.", "The gap in r²SCAN+rVV10 is typically 20 to 30% too narrow, by our tests."], "caution": "The crystal's structure or ground state is in some doubt; see the notes after the results.", "structure": {"cell": {"a": 9.459, "b": 10.021, "c": 9.018, "beta": 102.92}, "sites": [["B", "8f", 0.1142, 0.2142, 0.1539], ["B", "8f", 0.1701, 0.4152, 1.0294], ["Te", "8f", 0.1855, 0.0879, 0.6383], ["O", "8f", 0.0771, 0.0857, 0.115], ["O", "8f", 0.0911, 0.3027, 0.0299], ["O", "8f", 0.1502, 0.4887, 0.897], ["O", "8f", 0.1735, 0.2564, 0.2972], ["O", "8f", 0.2235, 0.0407, 0.8509]], "relaxed_in": "r²SCAN+rVV10", "starting_structure": "a calculated one from the Materials Project"}, "values": {"refractive_index_at_long_wavelengths": 1.75, "electronic_permittivity": 3.08, "refractive_index_at_589_nm": 1.78, "refractive_index_at_589_nm_by_polarisation": {"along a": 1.73, "perpendicular to the ab plane": 1.8, "along b": 1.82}, "birefringence_at_long_wavelengths": 0.083, "birefringence_at_589_nm": 0.087, "abbe_number": 38, "onset_of_direct_absorption_at_1_per_μm_eV": 5.16, "onset_above_band_gap_eV": 0.16, "onset_of_direct_absorption_at_10_per_μm_eV": 5.25, "direct_absorption_at_589_nm_per_μm": 0, "efficiency_of_an_ideal_solar_cell_0.5_μm_thick_by_direct_absorption_percent": 0.0}, "ground_state": {"method": "r²SCAN+rVV10", "program": "dft", "energy_above_hull_meV_per_atom": 90, "magnetic_order": "none"}, "notes_on_the_results": {"notes": ["Every transition is moved up by 1.07 eV, which makes the least direct gap 5.06 eV, as in HSE06. The band gap in HSE06 is 4.99 eV, and without phonons nothing is absorbed between the two.", "The transition across r²SCAN+rVV10's least direct gap, at a point near k = (0.76, 0.01, −0.64), is weak: its Kane energy 2|p|²/m is 0.03 eV, as a mean over polarisations. The first transition at that point whose mean Kane energy is 1 eV or more lies 2.31 eV higher.", "The polarisations' onsets lie close together: their spread, from where one reaches 1 per μm to where all do, is 0.07 eV.", "Up to 12 eV, the mean ε₂, smoothed by 0.1 eV, has 5 peaks, of which the lowest in energy and the most prominent are 1.0 at 5.3 eV, 1.7 at 6.5 eV, 3.7 at 8.4 eV and 3.0 at 9.8 eV.", "The onsets share the error of HSE06's gap. In our tests on crystals other than halides to which it gave 4 to 6 eV, HSE06 missed 14 measured band gaps by 0.4 eV on average, nearly always too narrow, and 28 edges of absorption by as much, either way.", "The remaining notes are on the crystal's structure and ground state.", "The crystal's relaxation moved far from the starting structure."]}, "run_times": {"this_property": ["HSE06 single point with band energies (32 atoms, 16 k-points, bands at 6 k-points): 22 s on 16 vCPUs (AMD EPYC).", "r²SCAN+rVV10 single point with independent-particle optics (32 atoms, 45 k-points, 196 bands, k·p interpolation between the k-points): 58 s on 16 vCPUs (Intel Xeon).", "r²SCAN+rVV10 single point with independent-particle optics (32 atoms, 45 k-points, 1 k-point for the optics, 54 empty bands): 30 s on 16 vCPUs (Intel Xeon).", "Together these used 29 vCPU-minutes."]}}